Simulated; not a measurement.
{"formula": "La3CuSiSe7", "space_group": "P6_3", "property": "point defect", "of": {"defect": "N on Se's site", "site": ["Se", "6c", 0.1079, 0.5837, 0.7292]}, "method": {"name": "HSE06 supercell at one k-point, with the atoms held where r²SCAN+rVV10 left them after a search in PBEsol, and corrected for its size", "program": "VASP 6.6.1, with our DFT code for the band gap and the permittivities, and pydefect 0.10.1 for the correction", "known_error": "Only two deep acceptors' levels were checked, which were 0.06 and 0.13 eV deeper than measured; it binds localised holes less deeply than our study in r²SCAN, by up to 2 eV in the widest gaps."}, "notes": ["Only the nearest neighbours are listed, so longer bonds may be left out.", "The remaining notes are on the crystal's structure and ground state.", "r²SCAN+rVV10 puts Cu's and Ag's filled d levels too high, so such a compound's gap is typically 0.6 to 1.1 eV too narrow, and can close."], "caution": "Some of these results are doubtful; see the notes after them.", "structure": {"cell": {"a": 10.713, "c": 6.099}, "sites": [["La", "6c", 0.1281, 0.3565, 0], ["Cu", "2a", 0, 0, 0.4748], ["Si", "2b", "1/3", "2/3", 0.5874], ["Se", "2b", "1/3", "2/3", 0.2191], ["Se", "6c", 0.0899, 0.2516, 0.4855], ["Se", "6c", 0.1079, 0.5837, 0.7292]], "relaxed_in": "r²SCAN+rVV10", "starting_structure": "a calculated one from the Materials Project"}, "values": {"host_band_gap_eV": 2.27, "stable_charges": [1, -1], "further_charges_may_be_stable": true, "transition_levels": [{"charges": "+1/-1", "above_valence_band_eV": 0.37, "below_conduction_band_eV": 1.91}]}, "ground_state": {"method": "r²SCAN+rVV10", "program": "our DFT code", "energy_above_hull_meV_per_atom": 0, "magnetic_order": "none"}, "notes_on_the_results": {"notes": ["Charges from +1 to −1 were calculated, in a supercell of 48 atoms whose images lie 10.7 Å apart. There, at one mean-value k-point, away from Γ, VASP relaxed twelve defect structures with PBEsol, and then, with r²SCAN+rVV10, the best at each charge that the defect held. A relaxation stops, often at its first step in the second functional, once it is predicted to gain under 4 meV more in the first or 8 meV in the second, and that gain is counted. One that runs out of steps may have up to 50 meV left. The size correction (after Kumagai and Oba) uses a static permittivity of 14.6 to 15.7 by axis. Of three sites it is on the one that is lowest at a charge of −1, by 0.24 and 1.03 eV in PBEsol. Its other charges were started only there, and on another site its levels may differ.", "VASP then ran HSE06 on three of the defect's structures and on the perfect cell, with the atoms held. Those are the states that were stable in r²SCAN or might become so, and the hybrid hasn't tested any other charge. The valence-band top is the perfect cell's highest level, moved by r²SCAN's step from its k-point to the true top, and the gap of 2.3 eV is HSE06's by our DFT code.", "As the Fermi level rises through the gap, the defect's charge goes from +1 to −1. (+1/−1) lies 0.37 eV above the valence-band top and 1.91 eV below the conduction-band bottom. It takes more than one electron at once, but there the charge 0 lies 0.03 eV higher, so near that a negative U isn't shown.", "Counting from the valence-band top, the study from r²SCAN+rVV10's energies, in the same gap, has (0/−1) at 0.50 eV. That study's energy at a charge of 0 isn't plain r²SCAN's, whose self-interaction tends to spread a carrier. The trapped hole's energy is taken from its orbital, as calculated in the same structure without that carrier.", "At a charge of −1, it has 1 Si at 1.68 Å and 2 La at 2.42 to 2.47 Å, where Se had 1 Si at 2.29 Å and 3 La at 3.04 to 3.22 Å (of which 1 La is now 3.87 Å away), and lies 0.7 Å off the site. At a charge of +1, it has 1 Si at 1.77 Å, 1 Se at 1.99 Å and 2 La at 2.63 to 2.71 Å, where Se had 1 Si at 2.29 Å and 3 La at 3.04 to 3.22 Å (of which 1 La is now 4.48 Å away), and lies 1.5 Å off the site, and one Se atom has moved 0.7 Å towards the defect's site.", "With self-interaction taken out, the study in r²SCAN traps a hole 0.50 eV from the valence-band top, at a charge of 0. Methods can differ by half an eV or more on such a carrier, even on one structure.", "Much of the conduction-band bottom lies on La, whose 4f levels r²SCAN+rVV10 misplaces, so the defect's levels are less sure than usual.", "No starting structure put a second hole into the first one's distortion, so a state with two may lie lower than any here, which would deepen its level or add one."]}, "run_times": {"this_property": ["Our DFT code, r²SCAN single point (24 atoms, 36 k-points): 43 s on 4 vCPUs (AMD EPYC).", "Our DFT code, r²SCAN single point (24 atoms, 96 k-points): 17 s on 16 vCPUs (AMD EPYC).", "Our DFT code, r²SCAN single point with band energies, 2 runs (24 atoms, 36 k-points): 35 s (bands at 37 k-points) and 36 s (bands at 27 k-points) on 16 vCPUs (AMD EPYC).", "Our DFT code, HSE06 single point with band energies (24 atoms, 36 k-points, bands at 3 k-points): 6.8 min on 32 vCPUs (AMD EPYC).", "Our DFT code, r²SCAN single point with band energies (24 atoms, 45 k-points, bands at 4 k-points): 44 s on 4 vCPUs (AMD EPYC).", "Our DFT code, r²SCAN DFPT Γ-point phonons, permittivity and Born charges with their ground state (24 atoms, 45 k-points, further k-points of its own for the field's response): 3.4 min on 16 vCPUs (AMD EPYC).", "pydefect, finite-size charge corrections, 20 runs: 2 to 4 s each on 4 vCPUs (AMD EPYC), summing to 52 s.", "Its runs, timed or not, include those on the perfect crystal, and the semilocal search for the defect's structures."]}}